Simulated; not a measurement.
{"formula": "Cs2PtI4", "space_group": "I4/mmm", "property": "band gap", "method": {"name": "HSE06, without phonons or spin–orbit coupling, but for the values that name the coupling", "program": "dft", "known_error": "In our tests on nine compounds of Pd, Pt or Ir without moments, none an oxide, fluoride or chloride, HSE06 missed the measured gap by 0.3 eV on average, either way."}, "notes": ["The change that spin–orbit coupling makes to the gap is from HSE06 made self-consistent with it.", "Coordinates of k are in the reciprocal axes of the conventional cell."], "values": {"band_gap_eV": 2.48, "gap_type": "indirect", "valence_top_at": "Γ", "conduction_bottom_at": "zone-boundary point k = (0.5, 0.5, 0.5)", "least_direct_gap_eV": 2.62, "least_direct_gap_at": "zone-boundary point k = (0.5, 0.5, 0)", "band_gap_with_spin_orbit_eV": 2.35, "gap_type_with_spin_orbit": "direct, or nearly so", "least_direct_gap_with_spin_orbit_eV": 2.35}, "structure": {"cell": {"a": 8.15, "c": 10.287}, "sites": [["Cs", "4d", 0, 0.5, 0.25], ["Pt", "2a", 0, 0, 0], ["I", "8h", 0.2283, 0.2283, 0]], "relaxed_in": "r²SCAN+rVV10", "starting_structure": "a calculated one from the Alexandria database"}, "ground_state": {"method": "r²SCAN+rVV10", "program": "dft", "energy_above_hull_meV_per_atom": 72, "band_gap_eV": 1.71, "band_gap_with_spin_orbit_eV": 1.45, "magnetic_order": "none"}, "run_times": {"this_property": ["HSE06 single point with band energies, 2 runs (7 atoms): 7 s (16 k-points, bands at 1 k-point) and 14 s (3×3×3 k-mesh, bands at 5 k-points) on 16 vCPUs.", "HSE06+SOC single point with band energies (7 atoms, 16 k-points, bands at 1 k-point): 38 s on 16 vCPUs (AMD EPYC).", "Together these used 16 vCPU-minutes."]}}